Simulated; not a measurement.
{"material": "amorphous SiO₂/largely crystalline HfO₂ with an oxide layer of 50% Eu and 50% Lu, at 10.9×10¹⁴ cations/cm²", "family": "thinner and thicker dipole layers between amorphous silica and largely crystalline hafnia", "design": {"dopant": "Eu", "codopant": "Lu", "share": 50, "cations": 12}, "added_cations_1e14_per_cm2": {"Eu": 5.44, "Lu": 5.44}, "method": "Learned potentials made this structure. NEP89 quenched the two films, and PET-MAD relaxed them, and then, with every mass set to 25 u, melted the middle of the stack at 5000 K, held it at 3200 K for 4.5 ps, cooled it to 1400 K in 9 ps and then to 100 K, and relaxed it. r²SCAN in VASP at 420 eV (PAW, Γ point, dipole correction) then relaxed it for up to 12 steps, towards 0.12 eV/Å. Atoms tagged 0 stayed where the potentials put them, and those tagged 2 moved as one body. A threshold shift is the vacuum step of a blank, which is the same stack with a layer of HfO₂, less this stack's. The learned potential is poor for open 4f shells, so it melted Y in place of Eu, and only the DFT relaxation tells the two apart. There Eu is trivalent, with its 4f electrons held in the core, so their levels are left out of the gap. Our DFT code has no PAW file of Eu, Gd or Yb with 4f in the core, so VASP calculated these cells. The undoped ones are our DFT code's. The blank's layer has as many cations as this one. What HSE06 adds to the blank is taken from a blank with eight. No cell was tested for whether bonds still join the silica to the hafnia.", "check_against_measurements": "At this dose the method failed its check. With La, Al and Y, mean shifts from the blank were 0.37 V off, where predicting no shift gives 0.29, though the three came out in the measured order. From the stack with no layer, which wasn't the check's zero, they were 0.20 V off. The measured values were interpolated or scaled from other doses, and the other elements and quantities are unchecked at this one. No measured shift was compared for Eu. No measured shift was compared for Lu.", "limits": "There is no silicon channel, gate metal or fixed charge, and the layer was put at the interface by hand. The potentials have no explicit long-range electrostatics. PET-MAD's energies favour large dipoles more than r²SCAN's do, so it probably exaggerates differences between layers. The slab's free faces can set its gap. The melt's height is fixed by an assumed volume for each oxide, which the added thickness mostly repeats.", "note": "This is one small glass. Its step scatters from glass to glass by 0.6 to 1.2 V, depending on the layer, so only the mean of many is a prediction. A state's shares are of its weight inside VASP's PAW spheres, and another division would give other shares.", "zero_of_the_shifts": "The blank only adds HfO₂ to HfO₂, which should shift nothing, yet its vacuum step lies 0.41 ± 0.05 V from that of the stack with no layer, for an unknown cause. So the zero of these shifts is unsure by about that much, and those from the blank were mostly more negative than the measured ones.", "threshold_shift_of_all_cells_V": {"mean": -0.545, "standard_error": 0.083, "cells": 128, "mean_from_the_stack_with_no_layer": -0.135}, "r2SCAN": {"vacuum_step_hafnia_less_silica_eV": -1.097, "slab_gap_eV": 3.963, "highest_filled_state_shares": {"O": 0.78, "Si": 0.0, "Hf": 0.0, "Lu": 0.04, "Eu": 0.18}, "lowest_empty_state_shares": {"O": 0.17, "Si": 0.01, "Hf": 0.68, "Lu": 0.04, "Eu": 0.09}, "threshold_shift_V": -0.763, "largest_force_left_eV_per_angstrom": 0.215, "dopants": {"Eu": {"effective_coordination_number": 4.91, "oxygen_bond_angstrom": 2.271, "share_of_its_oxygens_on_Si": 0.24, "share_of_its_oxygens_on_Hf": 0.38}, "Lu": {"effective_coordination_number": 5.7, "oxygen_bond_angstrom": 2.208, "share_of_its_oxygens_on_Si": 0.24, "share_of_its_oxygens_on_Hf": 0.56}}, "Si_O_Si_bridges": 44, "oxygens_on_one_Si": 8, "O_O_bonds": 0}, "structure_from_the_learned_potentials": {"cell_angstrom": [10.5, 10.5, 30.0], "elements": "O Si O O O O Si O O O Si O O Si O O Si Si Si O O Si O O O Si Si O Si O O O Si O O Si Si O O Si O Si O Si O O O O Si Si O O Si O O Si O O Si O O O O O O O Si O O O Si O O O Hf O O O O O Hf O O Hf O O Hf O O O Hf O O O Hf O O O Hf O Hf O O O O O O O O O O O Hf O O Hf Hf Hf O O Hf O O Hf Hf Hf Hf Hf Hf Hf O O O Hf Hf Hf O O O O O O Hf O O O O O Lu Eu Lu O Lu O O O Eu O Eu O Eu O O Eu Lu Lu O Lu O Eu O O O O", "tags": "010010001011001101110100101100110100100110001000000100100001011101101111112212221112112212212112212111222112122222112122222121222111111121111212111111111111111111111111111111", "positions_angstrom": [[7.891, 5.193, 6.148], [9.372, 1.816, 10.177], [6.822, 0.282, 7.878], [1.609, 0.13, 7.828], [1.746, 2.056, 10.048], [0.536, 1.276, 5.707], [8.693, 3.921, 6.812], [8.406, 7.182, 7.849], [3.737, 8.817, 11.735], [0.491, 7.145, 7.742], [8.804, 4.667, 9.933], [7.839, 1.736, 9.691], [2.058, 3.404, 5.198], [9.74, 7.282, 8.788], [9.611, 6.109, 9.944], [7.156, 8.973, 9.696], [4.563, 2.6, 8.087], [2.349, 7.985, 11.263], [3.151, 4.606, 16.03], [5.476, 5.367, 12.558], [5.439, 8.671, 7.581], [10.056, 9.433, 10.94], [3.94, 5.146, 5.059], [1.858, 6.798, 5.469], [2.624, 4.768, 9.538], [4.308, 0.776, 5.758], [6.055, 5.745, 11.079], [1.07, 9.041, 11.365], [6.03, 9.64, 8.732], [7.02, 7.79, 5.675], [6.213, 9.572, 12.096], [4.34, 0.878, 12.188], [7.302, 1.797, 8.144], [9.883, 8.757, 9.473], [4.41, 7.724, 5.314], [0.564, 7.515, 6.145], [7.279, 8.638, 11.274], [9.622, 7.086, 5.517], [4.414, 2.258, 5.009], [2.812, 3.323, 10.366], [8.181, 0.22, 14.932], [1.221, 1.483, 8.631], [6.127, 2.892, 8.184], [3.434, 6.524, 5.795], [2.294, 6.877, 12.389], [3.928, 3.719, 7.132], [5.436, 10.142, 5.401], [4.317, 1.161, 7.35], [8.194, 6.815, 6.269], [3.628, 3.622, 5.543], [8.135, 2.38, 6.86], [9.164, 2.949, 15.06], [0.884, 2.815, 6.127], [3.536, 6.479, 7.405], [10.122, 1.393, 8.816], [1.424, 10.497, 6.207], [8.848, 4.271, 8.373], [2.868, 0.084, 5.47], [5.616, 8.594, 5.964], [7.296, 4.806, 10.531], [0.703, 9.109, 5.888], [6.828, 7.129, 11.454], [2.883, 3.439, 11.943], [4.921, 10.168, 9.801], [10.112, 3.799, 6.039], [4.108, 2.676, 9.613], [3.444, 6.125, 9.079], [1.507, 2.741, 7.644], [4.927, 5.988, 9.876], [8.802, 8.855, 11.822], [4.763, 10.083, 11.431], [2.653, 7.41, 9.756], [6.658, 0.566, 17.137], [3.285, 8.618, 20.652], [10.088, 0.632, 23.461], [8.34, 10.016, 23.174], [10.051, 0.84, 21.361], [6.588, 9.694, 24.986], [8.339, 7.293, 22.982], [8.336, 2.043, 22.975], [10.233, 4.978, 19.259], [10.01, 8.607, 21.173], [6.791, 3.353, 20.393], [4.837, 8.547, 24.563], [9.994, 6.1, 21.14], [6.42, 8.593, 20.399], [1.337, 8.549, 24.567], [1.336, 4.77, 23.177], [6.804, 3.273, 17.368], [4.837, 10.017, 23.172], [8.337, 3.294, 24.561], [8.069, 5.826, 19.242], [8.338, 4.768, 23.175], [3.718, 8.476, 15.066], [8.288, 7.311, 20.798], [3.089, 2.002, 24.93], [3.092, 7.253, 24.939], [9.746, 3.471, 17.77], [6.588, 5.882, 23.466], [3.066, 0.886, 21.154], [10.042, 10.013, 19.763], [1.465, 6.13, 19.465], [4.835, 4.769, 23.175], [6.584, 7.254, 24.934], [6.586, 2.002, 24.928], [3.111, 6.145, 21.357], [3.125, 3.397, 21.091], [4.834, 7.294, 22.979], [3.342, 5.246, 17.51], [4.835, 2.043, 22.975], [10.084, 2.0, 24.934], [1.337, 10.018, 23.174], [3.087, 0.632, 23.46], [1.334, 7.296, 22.984], [1.48, 3.646, 19.183], [8.279, 2.112, 20.883], [8.339, 8.546, 24.565], [3.129, 4.869, 19.629], [3.086, 9.695, 24.987], [1.334, 2.045, 22.977], [4.836, 3.294, 24.561], [10.089, 9.693, 24.99], [10.085, 7.251, 24.943], [1.401, 7.57, 20.827], [10.087, 5.884, 23.469], [1.321, 2.336, 20.862], [1.336, 3.296, 24.563], [6.589, 0.631, 23.459], [3.086, 5.884, 23.467], [6.755, 9.909, 18.823], [1.192, 8.973, 19.291], [4.615, 3.358, 19.051], [6.577, 0.962, 21.376], [6.349, 4.614, 18.77], [4.903, 7.368, 20.924], [4.848, 2.07, 20.77], [6.586, 4.442, 24.988], [6.63, 6.24, 21.437], [4.597, 0.695, 15.259], [9.925, 3.335, 20.672], [4.875, 6.06, 19.392], [10.087, 4.441, 24.991], [2.934, 10.173, 19.232], [3.085, 4.442, 24.99], [4.975, 0.551, 19.3], [3.718, 5.81, 15.102], [4.127, 3.364, 15.599], [6.414, 8.559, 17.336], [8.405, 1.831, 16.846], [3.447, 2.153, 13.604], [4.091, 7.116, 13.471], [8.474, 6.002, 15.398], [8.115, 7.029, 17.314], [1.762, 0.995, 14.309], [8.587, 8.663, 18.999], [1.084, 0.993, 19.341], [10.031, 1.123, 14.344], [8.391, 0.822, 19.21], [4.958, 1.941, 17.158], [9.827, 0.591, 11.209], [6.3, 9.751, 15.229], [1.621, 4.022, 15.912], [9.545, 3.374, 10.7], [2.746, 10.161, 15.814], [4.529, 7.294, 16.79], [1.149, 2.288, 17.469], [10.425, 0.866, 16.543], [10.027, 4.694, 15.967], [6.27, 5.849, 17.067], [6.53, 5.41, 14.842], [6.016, 7.436, 14.756], [10.061, 6.109, 17.599], [2.922, 1.087, 17.566], [3.527, 8.97, 17.759]]}, "structure_after_r2SCAN": {"cell_angstrom": [10.5, 10.5, 30.0], "elements": "O Si O O O O Si O O O Si O O Si O O Si Si Si O O Si O O O Si Si O Si O O O Si O O Si Si O O Si O Si O Si O O O O Si Si O O Si O O Si O O Si O O O O O O O Si O O O Si O O O Hf O O O O O Hf O O Hf O O Hf O O O Hf O O O Hf O O O Hf O Hf O O O O O O O O O O O Hf O O Hf Hf Hf O O Hf O O Hf Hf Hf Hf Hf Hf Hf O O O Hf Hf Hf O O O O O O Hf O O O O O Lu Eu Lu O Lu O O O Eu O Eu O Eu O O Eu Lu Lu O Lu O Eu O O O O", "tags": "010010001011001101110100101100110100100110001000000100100001011101101111112212221112112212212112212111222112122222112122222121222111111121111212111111111111111111111111111111", "positions_angstrom": [[7.891, 5.193, 6.148], [9.359, 1.83, 10.167], [6.822, 0.282, 7.878], [1.609, 0.13, 7.828], [1.734, 2.064, 10.04], [0.536, 1.276, 5.707], [8.693, 3.921, 6.812], [8.406, 7.182, 7.849], [3.677, 8.843, 11.666], [0.491, 7.145, 7.742], [8.817, 4.676, 9.921], [7.828, 1.749, 9.691], [2.058, 3.404, 5.198], [9.74, 7.282, 8.788], [9.627, 6.116, 9.949], [7.149, 8.969, 9.693], [4.563, 2.6, 8.087], [2.293, 8.01, 11.211], [3.116, 4.526, 15.719], [5.404, 5.219, 12.374], [5.439, 8.671, 7.581], [10.002, 9.424, 10.913], [3.94, 5.146, 5.059], [1.858, 6.798, 5.469], [2.554, 4.802, 9.452], [4.308, 0.776, 5.758], [6.015, 5.695, 10.96], [1.015, 9.067, 11.341], [6.03, 9.64, 8.732], [7.02, 7.79, 5.675], [6.146, 9.525, 12.081], [4.358, 0.953, 12.016], [7.302, 1.797, 8.144], [9.849, 8.77, 9.442], [4.41, 7.724, 5.314], [0.564, 7.515, 6.145], [7.224, 8.594, 11.26], [9.622, 7.086, 5.517], [4.414, 2.258, 5.009], [2.759, 3.385, 10.308], [8.105, 0.179, 14.568], [1.221, 1.483, 8.631], [6.127, 2.892, 8.184], [3.434, 6.524, 5.795], [2.222, 6.89, 12.315], [3.928, 3.719, 7.132], [5.436, 10.142, 5.401], [4.317, 1.161, 7.35], [8.194, 6.815, 6.269], [3.628, 3.622, 5.543], [8.135, 2.38, 6.86], [9.038, 2.915, 14.678], [0.884, 2.815, 6.127], [3.536, 6.479, 7.405], [10.118, 1.388, 8.819], [1.424, 10.497, 6.207], [8.848, 4.271, 8.373], [2.868, 0.084, 5.47], [5.616, 8.594, 5.964], [7.291, 4.808, 10.437], [0.703, 9.109, 5.888], [6.744, 7.092, 11.404], [2.768, 3.57, 11.867], [4.9, 10.157, 9.755], [10.112, 3.799, 6.039], [4.073, 2.73, 9.594], [3.399, 6.149, 9.038], [1.507, 2.741, 7.644], [4.893, 5.992, 9.784], [8.754, 8.825, 11.793], [4.717, 10.087, 11.374], [2.62, 7.446, 9.706], [6.655, 0.437, 16.76], [3.225, 8.524, 20.296], [10.047, 0.539, 23.014], [8.3, 9.923, 22.727], [9.995, 0.733, 20.94], [6.548, 9.601, 24.538], [8.298, 7.199, 22.535], [8.295, 1.95, 22.527], [10.204, 4.876, 18.827], [9.974, 8.503, 20.743], [6.756, 3.241, 20.019], [4.796, 8.453, 24.116], [9.942, 6.0, 20.721], [6.388, 8.487, 19.989], [1.296, 8.455, 24.119], [1.296, 4.676, 22.729], [6.819, 3.19, 17.035], [4.796, 9.924, 22.724], [8.296, 3.2, 24.113], [8.063, 5.717, 18.833], [8.297, 4.674, 22.727], [3.846, 8.388, 14.799], [8.253, 7.202, 20.374], [3.048, 1.908, 24.483], [3.051, 7.159, 24.492], [9.739, 3.37, 17.331], [6.547, 5.788, 23.018], [3.029, 0.792, 20.73], [10.005, 9.914, 19.35], [1.41, 6.028, 19.083], [4.794, 4.676, 22.728], [6.543, 7.16, 24.486], [6.546, 1.908, 24.481], [3.082, 6.053, 20.935], [3.068, 3.292, 20.695], [4.793, 7.2, 22.532], [3.256, 5.162, 17.191], [4.794, 1.95, 22.527], [10.043, 1.907, 24.486], [1.296, 9.925, 22.726], [3.046, 0.539, 23.012], [1.293, 7.202, 22.537], [1.45, 3.546, 18.774], [8.248, 2.005, 20.461], [8.298, 8.452, 24.118], [3.083, 4.774, 19.255], [3.045, 9.601, 24.539], [1.293, 1.952, 22.529], [4.795, 3.2, 24.113], [10.048, 9.599, 24.542], [10.044, 7.157, 24.495], [1.357, 7.48, 20.408], [10.046, 5.79, 23.021], [1.276, 2.249, 20.44], [1.295, 3.203, 24.115], [6.548, 0.537, 23.011], [3.045, 5.791, 23.02], [6.743, 9.788, 18.426], [1.166, 8.889, 18.887], [4.592, 3.301, 18.707], [6.547, 0.859, 20.952], [6.323, 4.524, 18.429], [4.862, 7.293, 20.5], [4.826, 1.981, 20.368], [6.546, 4.349, 24.541], [6.583, 6.138, 20.992], [4.482, 0.594, 14.956], [9.879, 3.222, 20.222], [4.828, 5.987, 18.979], [10.046, 4.348, 24.543], [2.904, 10.067, 18.884], [3.044, 4.349, 24.543], [4.956, 0.462, 18.917], [3.579, 5.769, 14.812], [4.242, 3.395, 15.318], [6.402, 8.415, 16.974], [8.364, 1.726, 16.449], [3.356, 2.171, 13.472], [4.12, 6.994, 13.262], [8.455, 5.868, 15.063], [8.087, 6.896, 16.921], [1.678, 0.881, 13.992], [8.556, 8.554, 18.585], [1.016, 0.898, 18.952], [9.93, 1.076, 13.883], [8.355, 0.71, 18.806], [4.92, 1.81, 16.851], [9.765, 0.588, 11.209], [6.212, 9.595, 14.837], [1.644, 3.811, 15.535], [9.54, 3.38, 10.705], [2.604, 9.973, 15.483], [4.55, 7.175, 16.511], [1.072, 2.146, 17.108], [10.324, 0.782, 16.183], [10.02, 4.59, 15.55], [6.243, 5.738, 16.755], [6.503, 5.104, 14.575], [6.007, 7.202, 14.442], [10.05, 5.982, 17.177], [2.83, 0.945, 17.216], [3.564, 8.826, 17.485]]}, "run_times": ["melt and quench of 2 cells with the learned potential PET-MAD, 64 runs (174 atoms): 2,977 to 5,186 s each on 4 vCPUs (AMD EPYC, Intel Xeon).", "r²SCAN relaxation in VASP, 128 runs (174 atoms): 2,202 to 7,858 s each on 16 vCPUs (AMD EPYC, Intel Xeon).", "HSE06 single point in VASP, 4 runs (174 atoms): 1,638 to 2,605 s each on 16 vCPUs (AMD EPYC, Intel Xeon)."]}